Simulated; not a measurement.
{"film": "amorphous In–Ga–Zn oxide (In:Ga:Zn = 1:1:2)", "defect": "one added H", "method": "Plane-wave PAW DFT in VASP 6.6.1, with the potentials In_d, Ga_d_GW, Zn, O and H, at 450 eV, in a periodic amorphous cell of about 72 metal atoms, made self-consistent at the one k-point (¼, ¼, ¼). Each run begins with a rough one in PBEsol, which in a charged cell gives a BRMIX warning, as it starts from neutral atoms. Every run is a single point at a structure that r²SCAN relaxed in our DFT code, in a cell that a learned potential had quenched. A defect's structure is a minimum from a search about one site. It needn't be the lowest there, nor its charge the stable one. The cell has one defect for about 100 O, and a uniform background cancels any charge. Its O are matched to the perfect film's by the least movement, which also names any vacant site, and a distance from the defect is from the nearest of that site and its H. The O K edge is the absorption of X-rays by one O's 1s electron, in the dipole approximation, as the mean of three polarisations. The cell is made self-consistent, without spin, with a whole 1s electron or half of one taken from that O and from the cell, in the meta-GGA r²SCAN or LAK. With that density held, the empty levels are found at four special k-points. A line's energy is its level, plus the cost in total energy of the whole hole in the same functional, plus one constant for each method, which puts crystalline ZnO's highest peak at 537.6 eV, the median of seven published spectra, which span 1.1 eV. Lines are Gaussians, 1 eV wide at half height, and there are no vibrations or excitations of a second electron. Everything is for 528 to 548 eV. The edge is where the cross-section first reaches 0.25 Mb, the mean energy is weighted by it, and a peak is a maximum that stands out by 3% of the highest. An initial-state shift is the depth of r²SCAN's 1s level with no hole, less the mean in the perfect cell. For that, the levels of the half of the atoms that lie furthest from the defect are aligned with the perfect cell's. The O is the hydroxyl's, or at a vacancy the one within 4 Å whose level the vacancy changes most, up or down. It's compared with the O at the same site of the perfect film. A film's spectrum would be the mean over all its O. The initial-state shifts aren't corrected for the charged defect's periodic images or background. In, Ga and Zn count as bonded to O within 2.65, 2.35 and 2.5 Å, and to H within 2.45, 2.2 and 2.25, and H to O within 1.3.", "film's_making": "The film is modelled by 8 cubic, periodic and stoichiometric cells of 162 atoms, with no surface and no hydrogen of their own. A learned potential cooled each from a melt, at 30 K/ps from 1,900 to 700 K, at no pressure. Most compositions were cooled more slowly, but those like this one then tend to crystallise. r²SCAN relaxed the cells to zero pressure, though a cube keeps a shear stress of about 1 GPa, and aged them: it put a vacancy (neutral, and +2) or a proton at each O, or a hydride beside each metal atom, relaxed, undid that and relaxed again, and kept any form that was over 0.04 eV lower with no O–O or metal–metal bond. A wider search can still find lower ones. A sputtered or ALD film isn't made so, and its structure may differ.", "known_errors": "At three sites in r²SCAN with a whole hole, a 3×3×3 mesh in place of the four k-points changed the cross-section by 1% on average, and moved the edge and peaks by at most 0.1 eV, though a faint peak can come or go. No larger cell was tried, and no second code has repeated a spectrum.", "lab_check": "Six measured peaks of crystalline β-Ga₂O₃, In₂O₃ and Mg(OH)₂ were compared with our nearest ones. On the scale that we had fixed beforehand, from the highest peaks of ZnO and MgO, r²SCAN's with a whole hole were 1.0 eV off on average, or 30% of the peaks' spacing, which misses our bar of 15%. That matched different peaks of MgO, so after seeing the spectra we set the scale here on ZnO alone. On it the miss is 0.5 eV (15%) with a whole hole in either functional, which is no fresh test. Half a hole does as well on the oxides, but gives no separate first peak in the hydroxide. The heights weren't checked, and we found no measured spectrum of a film like these or of a defect.", "series": "O K edges: added H atoms in amorphous In–Ga–Zn oxide (In:Ga:Zn = 1:1:2)", "cell": {"name": "cell 1, site 81", "atoms_with_no_defect": "In18 Ga18 Zn36 O90", "side_Å": 12.81, "film's_density_g/cm³": 5.67}, "charge": "+1", "hydrogen_is": "a hydroxyl", "atoms_within_4_Å_of_the_defect_or_described_below,_by_their_numbers_in_this_cell,_xyz_in_Å": "H 162: 0.00 0.00 0.00; O 77: -0.51 -0.84 -0.08; O 93: 1.32 1.09 -0.31; Zn 49: 1.13 -1.98 -0.28; Zn 51: -1.87 -0.94 1.28; Ga 23: 0.16 2.08 -1.41; O 133: -1.56 1.62 -1.47; O 123: -0.28 2.11 1.90; In 9: -2.26 -0.37 -1.74; Ga 21: 2.46 0.44 -1.69; O 91: 2.07 -1.35 -1.84; O 94: -3.24 -0.07 0.07; O 159: 2.14 -2.00 1.42; O 81: 1.13 1.44 -2.87; In 1: 1.54 2.92 0.97; O 99: -0.91 -0.90 -3.20; Ga 18: 0.83 1.26 3.13; O 132: 0.58 -0.48 3.49; Zn 63: 3.27 -0.29 1.46; Zn 39: -2.97 2.02 -0.17; O 142: 2.47 1.40 2.25; O 74: -2.35 -0.05 2.89; O 134: 0.19 -3.72 -0.32; O 84: -1.80 -3.08 1.41; Zn 68: -2.07 1.92 2.75; O 103: 0.55 3.83 -0.85", "about_this_form": ["A wider search in r²SCAN has since found a lower form at this site and charge."], "O": "atom 77", "is": "a hydroxyl's O", "neighbours_(and_how_many_O_each_metal_has)": "Zn at 1.92 Å (4 O), Zn at 2.01 Å (4 O), In at 2.45 Å (6 O); H at 0.988 Å", "from_the_defect_Å": 0.99, "in_the_perfect_film": "Zn at 1.84 Å (3 O), Zn at 1.95 Å (4 O), Zn at 2.16 Å (5 O), In at 2.21 Å (6 O)", "moved_from_there_Å": 0.63, "initial-state_shift_in_r²SCAN_eV": 0.48, "of_which_the_change_from_the_perfect_film_eV": 0.83, "absorption_in_the_perfect_film": {"cross-section_in_Mb_at_every_0.5_eV_from_528_eV": {"r²SCAN, whole hole": "0.00 0.00 0.00 0.00 0.00 0.02 0.08 0.17 0.30 0.48 0.71 0.88 0.91 0.87 0.77 0.74 0.71 0.65 0.66 0.74 0.83 0.78 0.72 0.71 0.70 0.62 0.51 0.46 0.43 0.40 0.38 0.41 0.44 0.42 0.40 0.40 0.41 0.38 0.33 0.32 0.31", "r²SCAN, half a hole": "0.00 0.00 0.00 0.00 0.02 0.05 0.10 0.17 0.28 0.49 0.73 0.87 0.89 0.84 0.84 0.82 0.75 0.71 0.76 0.91 0.95 0.89 0.86 0.91 0.93 0.81 0.68 0.60 0.54 0.49 0.47 0.50 0.50 0.49 0.49 0.51 0.49 0.43 0.41 0.39 0.37", "LAK, whole hole": "0.00 0.00 0.00 0.00 0.01 0.04 0.11 0.22 0.35 0.52 0.73 0.85 0.87 0.83 0.73 0.71 0.68 0.63 0.63 0.70 0.78 0.74 0.68 0.68 0.66 0.59 0.50 0.45 0.43 0.40 0.38 0.40 0.43 0.42 0.39 0.39 0.41 0.37 0.32 0.30 0.30"}, "peaks_in_eV_(and_Mb)": {"r²SCAN, whole hole": "534.0 (0.91), 538.0 (0.83), 544.0 (0.44)", "r²SCAN, half a hole": "533.8 (0.90), 537.8 (0.95), 539.8 (0.94), 545.6 (0.51)", "LAK, whole hole": "534.0 (0.87), 538.0 (0.78), 544.0 (0.43)"}, "edge_eV": {"r²SCAN, whole hole": 531.82, "r²SCAN, half a hole": 531.88, "LAK, whole hole": 531.63}, "mean_energy_eV": {"r²SCAN, whole hole": 538.7, "r²SCAN, half a hole": 538.99, "LAK, whole hole": 538.63}}, "absorption_with_the_defect": {"cross-section_in_Mb_at_every_0.5_eV_from_528_eV": {"r²SCAN, whole hole": "0.00 0.00 0.00 0.00 0.00 0.00 0.00 0.00 0.01 0.04 0.09 0.16 0.27 0.45 0.66 0.82 0.96 0.99 1.01 1.05 1.09 1.35 1.63 1.43 1.05 0.80 0.68 0.55 0.44 0.39 0.36 0.31 0.28 0.27 0.31 0.32 0.33 0.36 0.35 0.32 0.29", "r²SCAN, half a hole": "0.00 0.00 0.00 0.00 0.00 0.00 0.00 0.01 0.03 0.06 0.11 0.16 0.25 0.36 0.51 0.68 0.72 0.70 0.74 0.81 0.86 1.01 1.30 1.46 1.52 1.53 1.36 1.00 0.76 0.68 0.58 0.47 0.40 0.39 0.39 0.38 0.42 0.44 0.42 0.37 0.38", "LAK, whole hole": "0.00 0.00 0.00 0.00 0.00 0.00 0.00 0.00 0.01 0.04 0.08 0.16 0.27 0.44 0.65 0.82 0.98 1.03 1.03 1.07 1.08 1.28 1.53 1.38 1.01 0.77 0.66 0.55 0.44 0.38 0.35 0.32 0.29 0.27 0.29 0.32 0.33 0.36 0.36 0.32 0.29"}, "peaks_in_eV_(and_Mb)": {"r²SCAN, whole hole": "539.0 (1.63), 546.7 (0.36)", "r²SCAN, half a hole": "540.3 (1.54), 546.5 (0.44)", "LAK, whole hole": "539.1 (1.54), 546.7 (0.36)"}, "edge_eV": {"r²SCAN, whole hole": 533.91, "r²SCAN, half a hole": 534.01, "LAK, whole hole": 533.93}, "mean_energy_eV": {"r²SCAN, whole hole": 539.45, "r²SCAN, half a hole": 540.18, "LAK, whole hole": 539.44}}, "change_from_the_perfect_film_eV": {"edge": {"r²SCAN, whole hole": 2.09, "r²SCAN, half a hole": 2.13, "LAK, whole hole": 2.3}, "mean energy": {"r²SCAN, whole hole": 0.75, "r²SCAN, half a hole": 1.19, "LAK, whole hole": 0.81}}, "run_times": ["r²SCAN ground state, with core levels and field gradients, in VASP, 2 runs (162 to 163 atoms): 581 to 604 s each on 16 vCPUs (AMD EPYC).", "r²SCAN single point with a core hole, and its absorption at that density, in VASP, 2 runs (162 to 163 atoms): 1,310 to 1,879 s each on 16 vCPUs (AMD EPYC, Intel Xeon).", "r²SCAN single point with half a core hole, and its absorption at that density, in VASP, 2 runs (162 to 163 atoms): 1,781 to 2,163 s each on 16 vCPUs (AMD EPYC, Intel Xeon).", "LAK single point with a core hole, and its absorption at that density, in VASP, 2 runs (162 to 163 atoms): 1,350 to 2,612 s each on 16 vCPUs (AMD EPYC, Intel Xeon).", "LAK ground state, with core levels and field gradients, in VASP, 2 runs (162 to 163 atoms): 660 to 1,038 s each on 16 vCPUs (Intel Xeon)."]}